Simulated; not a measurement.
{"formula": "RbPbRhF6", "space_group": "Imma", "property": "relaxed structure and formation energy", "method": {"name": "r²SCAN", "program": "dft", "known_error": "On oxides and halides in our tests, it missed measured formation enthalpies by 0.07 eV per atom and volumes by 1% on average. Its competing phases and elements may have used any of our builds. Put on one zero, their energies agreed within 0.13 meV per atom in nine of ten, but about one magnetic run in fifty ended in another state."}, "notes": ["A learned potential took the relaxation's first steps, and DFT finished it. No distortion of lower symmetry was looked for, except any that an order of spins or orbitals brings, so the crystal may be unstable against one.", "The values with spin–orbit coupling rest on a further run, with no atom moved. All the others leave it out. In our tests on four compounds of Pb, formation energies lay 0.12 eV per atom below measured enthalpies on average without the coupling, and 0.03 below with it.", "The hull is built from a list of measured and predicted phases of these elements, in the same method. Most of those were relaxed by a learned potential and then loosely by DFT, which in a few left the potential's cell as it was.", "In our tests the cohesive energies of 22 transition metals missed by 0.4 eV per atom on average, and a compound carries its elements' errors in proportion.", "Without spin–orbit coupling, which lowers free atoms of Tl, Pb, Bi and Po, the cohesive energy is too high.", "A label such as F1 counts that element's sites, in the structure's order.", "The formation energy is relative to bcc Rb, fcc Pb, fcc Rh and F₂ molecules.", "Our list of phases has no other structure of this formula, so none was compared.", "In our tests on compounds of Rh, Ir, Pd, Pt or Au with oxygen or a halogen, the gap in r²SCAN was typically 30 to 50% narrower than HSE06's, which may itself be too wide."], "values": {"formation_energy_eV_per_atom": -2.356, "energy_above_hull_meV_per_atom": 33, "cohesive_energy_eV_per_atom": 3.94, "band_gap_eV": 1.35, "gap_is_direct": true, "least_direct_gap_eV": 1.35, "density_g_per_cm3": 5.43, "volume_Å3_per_atom": 17.32, "magnetic_order": "none", "formation_energy_with_spin_orbit_eV_per_atom": -2.316, "band_gap_with_spin_orbit_eV": 1.32, "least_direct_gap_with_spin_orbit_eV": 1.34, "dimensions_of_bonding": 3, "is_polar": false, "nearest_neighbours_Å": {"Rh–F": 1.97, "Pb–F": 2.4, "Rb–F": 2.91}, "neighbours": {"Rb": "9 F (1 at 2.91, 4 at 3.04 and 4 at 3.09 Å)", "Pb": "8 F (2 at 2.40, 4 at 2.56 and 2 at 2.76 Å) [distorted PbF₈ hexagonal bipyramid]", "Rh": "6 F (4 at 1.97 and 2 at 1.99 Å) [RhF₆ octahedron, angles 84 to 96°]", "F1": "2 Rh at 1.99 Å (138° apart) and 2 Pb at 2.76 Å", "F2": "2 Pb at 2.40 Å (114° apart) and 1 Rb at 2.91 Å", "F3": "1 Rh at 1.97 Å, 1 Pb at 2.56 Å (Rh–F–Pb 112°) and 2 Rb at 3.04 and 3.09 Å"}, "shortest_distances_of_other_pairs_Å": {"Rh–Rh": 3.71, "Pb–Rh": 3.78}, "lowest_mixture_of_other_formulas": [{"formula": "Pb2RhF7", "space_group": "P2_1/c", "share_of_atoms": 0.556, "formation_energy_eV_per_atom": -2.298, "structure_is_from": "the Materials Project"}, {"formula": "Rb2RhF5", "space_group": "P2_12_12_1", "share_of_atoms": 0.444, "formation_energy_eV_per_atom": -2.502, "structure_is_by_analogy": true}], "energy_above_that_mixture_meV_per_atom": 33}, "structure": {"cell": {"a": 7.423, "b": 8.084, "c": 10.387}, "sites": [["Rb", "4e", 0, 0.25, 0.594], ["Pb", "4a", 0, 0, 0], ["Rh", "4c", 0.25, 0.25, 0.25], ["F", "4e", 0, 0.25, 0.1813], ["F", "4e", 0, 0.25, 0.8746], ["F", "16j", 0.2098, 0.0779, 0.3818]], "relaxed_in": "r²SCAN", "before_relaxation": {"source": "a calculated one from the Alexandria database", "space_group": "Imma", "cell": {"a": 7.571, "b": 8.183, "c": 10.595}, "sites": [["Rb", "4e", 0, 0.25, 0.5973], ["Pb", "4a", 0, 0, 0], ["Rh", "4c", 0.25, 0.25, 0.25], ["F", "4e", 0, 0.25, 0.1836], ["F", "4e", 0, 0.25, 0.8764], ["F", "16j", 0.2132, 0.0773, 0.3819]]}}, "notes_on_the_results": {"notes": ["Through its 8 F, Pb shares edges with 2 Pb and 4 Rh. Through its 6 F, Rh shares edges with 4 Pb, and corners with 2 Rh (Rh–F–Rh 138°). That count leaves out Rb.", "No moments survive from a start with parallel spins.", "The band gap is direct, at Γ. The conduction bands are as low at the zone-boundary point k = (0, 0, 1), to within 0.01 eV. Here k is in the reciprocal axes of the conventional cell."]}, "run_times": {"relaxation_and_ground_state": ["The learned potential PET-MAD, first guess at the structure, which DFT may not use (18 atoms): 15 s on 4 vCPUs (AMD EPYC).", "r²SCAN single point, 3 runs (18 atoms): from 9 s (3×3×3 k-mesh) to 27 s (5×5×5 k-mesh) on 4 vCPUs (Intel Xeon), summing to 58 s.", "r²SCAN relaxation (18 atoms, 3×3×3 k-mesh, 5 steps): 24 s on 4 vCPUs (Intel Xeon).", "r²SCAN single point with band energies (18 atoms, 3×3×3 k-mesh, bands at 55 k-points): 7 s on 16 vCPUs (AMD EPYC).", "r²SCAN single point with band energies (18 atoms, 3×3×3 k-mesh, bands at 8 k-points): 15 s on 4 vCPUs (Intel Xeon).", "r²SCAN+SOC single point with band energies (18 atoms, 3×3×3 k-mesh, bands at 9 k-points): 10 s on 16 vCPUs (AMD EPYC).", "Together these used 12 vCPU-minutes."]}}